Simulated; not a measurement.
{"series": "exchange with a surface group, as the crystal changes (reaction: GaCl₃(g) + H* → GaCl₂* + HCl(g); face: (001)-2×1; cover of the other sites: H)", "what_changes": "the crystal", "about": "These values are gathered from the members' own records, and the series may have further members that aren't given here. A pair of members is compared in the methods that have both. The methods disagree on it if two put it in opposite orders, each by more than any stated margin, and it's otherwise too close to tell if one is within that margin. Signs are counted likewise. A percentage is null where the mean size is within the margin. Agreement between methods doesn't show that they're right.", "quantities": [{"quantity": "the barrier from the lowest earlier minimum on the surface to the saddle, in eV", "methods_and_checks": ["Plane-wave PAW DFT on slabs in the DFT code, with no zero-point terms. A learned potential proposed the structures, r²SCAN+rVV10 converged them, and any other method is a single point on those. This sort of step hasn't been checked against measurements. Where 17 of our saddles' energies from the gas were set against experiments, mostly for small molecules on silicon and metals, r²SCAN+rVV10 was off by 0.38 eV on average (70% of their mean size), and too low in 16. On the same structures the error was 0.30 eV (55%) in rev-vdW-DF2, 0.28 eV (51%) in RPBE. RPBE has no dispersion term, so can put a state that dispersion binds, as it does a large adsorbed molecule, far too high. The methods' agreement is therefore also counted without it. A value “on a cluster” is a hybrid's on the slab, corrected to the named method on a cluster that is cut from it, and so isn't independent of that hybrid's."], "members": [{"member": "Ge, at a surface Ge atom", "note": "Its own record lists a doubt.", "r²SCAN+rVV10": 1.14, "CCSD(T) on a cluster": 1.39, "HSE06-D3(BJ)": 1.17, "rev-vdW-DF2": 1.05, "RPBE": 1.01, "ωB97M-V": 1.43}, {"member": "Si, at a surface Si atom", "r²SCAN+rVV10": 1.19, "CCSD(T) on a cluster": 1.47, "HSE06-D3(BJ)": 1.2, "rev-vdW-DF2": 1.12, "RPBE": 1.26, "ωB97M-V": 1.49}], "agreement": {"margin": 0.03, "all methods but CCSD(T) on a cluster and RPBE": {"on_each_member's_sign": {"agree": 2, "disagree": 0}, "on_each_pair's_order": {"agree": 0, "disagree": 0, "too_close_to_tell": 1}}, "all methods": {"on_each_member's_sign": {"agree": 2, "disagree": 0}, "on_each_pair's_order": {"agree": 0, "disagree": 0, "too_close_to_tell": 1}}, "HSE06-D3(BJ) against r²SCAN+rVV10": {"on_each_member's_sign": {"agree": 2, "disagree": 0}, "on_each_pair's_order": {"agree": 0, "disagree": 0, "too_close_to_tell": 1}, "mean_difference": 0.02, "mean_absolute_difference_as_percent_of_the_mean_size": 1.7, "mean_absolute_difference_in_changes_between_members_as_percent_of_their_mean_size": 40.0}, "rev-vdW-DF2 against r²SCAN+rVV10": {"on_each_member's_sign": {"agree": 2, "disagree": 0}, "on_each_pair's_order": {"agree": 1, "disagree": 0}, "mean_difference": -0.08, "mean_absolute_difference_as_percent_of_the_mean_size": 6.9, "mean_absolute_difference_in_changes_between_members_as_percent_of_their_mean_size": 40.0}, "ωB97M-V against r²SCAN+rVV10": {"on_each_member's_sign": {"agree": 2, "disagree": 0}, "on_each_pair's_order": {"agree": 1, "disagree": 0}, "mean_difference": 0.295, "mean_absolute_difference_as_percent_of_the_mean_size": 25.3, "mean_absolute_difference_in_changes_between_members_as_percent_of_their_mean_size": 20.0}, "CCSD(T) on a cluster against r²SCAN+rVV10": {"on_each_member's_sign": {"agree": 2, "disagree": 0}, "on_each_pair's_order": {"agree": 1, "disagree": 0}, "mean_difference": 0.265, "mean_absolute_difference_as_percent_of_the_mean_size": 22.7, "mean_absolute_difference_in_changes_between_members_as_percent_of_their_mean_size": 60.0}, "RPBE against r²SCAN+rVV10": {"on_each_member's_sign": {"agree": 2, "disagree": 0}, "on_each_pair's_order": {"agree": 1, "disagree": 0}, "mean_difference": -0.03, "mean_absolute_difference_as_percent_of_the_mean_size": 8.6, "mean_absolute_difference_in_changes_between_members_as_percent_of_their_mean_size": 400.0}}}, {"quantity": "the largest rise on the whole way from the reactants to the products, any desorption included, in eV", "methods_and_checks": ["Plane-wave PAW DFT on slabs in the DFT code, with no zero-point terms. A learned potential proposed the structures, r²SCAN+rVV10 converged them, and any other method is a single point on those. This sort of step hasn't been checked against measurements. Where 17 of our saddles' energies from the gas were set against experiments, mostly for small molecules on silicon and metals, r²SCAN+rVV10 was off by 0.38 eV on average (70% of their mean size), and too low in 16. On the same structures the error was 0.30 eV (55%) in rev-vdW-DF2, 0.28 eV (51%) in RPBE. RPBE has no dispersion term, so can put a state that dispersion binds, as it does a large adsorbed molecule, far too high. The methods' agreement is therefore also counted without it. A value “on a cluster” is a hybrid's on the slab, corrected to the named method on a cluster that is cut from it, and so isn't independent of that hybrid's."], "members": [{"member": "Ge, at a surface Ge atom", "note": "Its own record lists a doubt.", "r²SCAN+rVV10": 1.14, "CCSD(T) on a cluster": 1.39, "HSE06-D3(BJ)": 1.17, "rev-vdW-DF2": 1.05, "RPBE": 1.13, "ωB97M-V": 1.43}, {"member": "Si, at a surface Si atom", "r²SCAN+rVV10": 1.19, "CCSD(T) on a cluster": 1.47, "HSE06-D3(BJ)": 1.2, "rev-vdW-DF2": 1.12, "RPBE": 1.39, "ωB97M-V": 1.49}], "agreement": {"margin": 0.03, "all methods but CCSD(T) on a cluster and RPBE": {"on_each_member's_sign": {"agree": 2, "disagree": 0}, "on_each_pair's_order": {"agree": 0, "disagree": 0, "too_close_to_tell": 1}}, "all methods": {"on_each_member's_sign": {"agree": 2, "disagree": 0}, "on_each_pair's_order": {"agree": 0, "disagree": 0, "too_close_to_tell": 1}}, "HSE06-D3(BJ) against r²SCAN+rVV10": {"on_each_member's_sign": {"agree": 2, "disagree": 0}, "on_each_pair's_order": {"agree": 0, "disagree": 0, "too_close_to_tell": 1}, "mean_difference": 0.02, "mean_absolute_difference_as_percent_of_the_mean_size": 1.7, "mean_absolute_difference_in_changes_between_members_as_percent_of_their_mean_size": 40.0}, "rev-vdW-DF2 against r²SCAN+rVV10": {"on_each_member's_sign": {"agree": 2, "disagree": 0}, "on_each_pair's_order": {"agree": 1, "disagree": 0}, "mean_difference": -0.08, "mean_absolute_difference_as_percent_of_the_mean_size": 6.9, "mean_absolute_difference_in_changes_between_members_as_percent_of_their_mean_size": 40.0}, "ωB97M-V against r²SCAN+rVV10": {"on_each_member's_sign": {"agree": 2, "disagree": 0}, "on_each_pair's_order": {"agree": 1, "disagree": 0}, "mean_difference": 0.295, "mean_absolute_difference_as_percent_of_the_mean_size": 25.3, "mean_absolute_difference_in_changes_between_members_as_percent_of_their_mean_size": 20.0}, "CCSD(T) on a cluster against r²SCAN+rVV10": {"on_each_member's_sign": {"agree": 2, "disagree": 0}, "on_each_pair's_order": {"agree": 1, "disagree": 0}, "mean_difference": 0.265, "mean_absolute_difference_as_percent_of_the_mean_size": 22.7, "mean_absolute_difference_in_changes_between_members_as_percent_of_their_mean_size": 60.0}, "RPBE against r²SCAN+rVV10": {"on_each_member's_sign": {"agree": 2, "disagree": 0}, "on_each_pair's_order": {"agree": 1, "disagree": 0}, "mean_difference": 0.095, "mean_absolute_difference_as_percent_of_the_mean_size": 9.0, "mean_absolute_difference_in_changes_between_members_as_percent_of_their_mean_size": 420.0}}}, {"quantity": "the saddle's energy from the gas, in eV", "methods_and_checks": ["Plane-wave PAW DFT on slabs in the DFT code, with no zero-point terms. A learned potential proposed the structures, r²SCAN+rVV10 converged them, and any other method is a single point on those. This sort of step hasn't been checked against measurements. Where 17 of our saddles' energies from the gas were set against experiments, mostly for small molecules on silicon and metals, r²SCAN+rVV10 was off by 0.38 eV on average (70% of their mean size), and too low in 16. On the same structures the error was 0.30 eV (55%) in rev-vdW-DF2, 0.28 eV (51%) in RPBE. RPBE has no dispersion term, so can put a state that dispersion binds, as it does a large adsorbed molecule, far too high. The methods' agreement is therefore also counted without it. A value “on a cluster” is a hybrid's on the slab, corrected to the named method on a cluster that is cut from it, and so isn't independent of that hybrid's."], "members": [{"member": "Ge, at a surface Ge atom", "note": "Its own record lists a doubt.", "r²SCAN+rVV10": 0.31, "CCSD(T) on a cluster": 0.58, "HSE06-D3(BJ)": 0.2, "rev-vdW-DF2": 0.32, "RPBE": 1.13, "ωB97M-V": 0.61}, {"member": "Si, at a surface Si atom", "r²SCAN+rVV10": 0.53, "CCSD(T) on a cluster": 0.82, "HSE06-D3(BJ)": 0.4, "rev-vdW-DF2": 0.52, "RPBE": 1.39, "ωB97M-V": 0.82}], "agreement": {"margin": 0.03, "all methods but CCSD(T) on a cluster and RPBE": {"on_each_member's_sign": {"agree": 2, "disagree": 0}, "on_each_pair's_order": {"agree": 1, "disagree": 0}}, "all methods": {"on_each_member's_sign": {"agree": 2, "disagree": 0}, "on_each_pair's_order": {"agree": 1, "disagree": 0}}, "HSE06-D3(BJ) against r²SCAN+rVV10": {"on_each_member's_sign": {"agree": 2, "disagree": 0}, "on_each_pair's_order": {"agree": 1, "disagree": 0}, "mean_difference": -0.12, "mean_absolute_difference_as_percent_of_the_mean_size": 28.6, "mean_absolute_difference_in_changes_between_members_as_percent_of_their_mean_size": 9.1}, "rev-vdW-DF2 against r²SCAN+rVV10": {"on_each_member's_sign": {"agree": 2, "disagree": 0}, "on_each_pair's_order": {"agree": 1, "disagree": 0}, "mean_difference": 0.0, "mean_absolute_difference_as_percent_of_the_mean_size": 2.4, "mean_absolute_difference_in_changes_between_members_as_percent_of_their_mean_size": 9.1}, "ωB97M-V against r²SCAN+rVV10": {"on_each_member's_sign": {"agree": 2, "disagree": 0}, "on_each_pair's_order": {"agree": 1, "disagree": 0}, "mean_difference": 0.295, "mean_absolute_difference_as_percent_of_the_mean_size": 70.2, "mean_absolute_difference_in_changes_between_members_as_percent_of_their_mean_size": 4.5}, "CCSD(T) on a cluster against r²SCAN+rVV10": {"on_each_member's_sign": {"agree": 2, "disagree": 0}, "on_each_pair's_order": {"agree": 1, "disagree": 0}, "mean_difference": 0.28, "mean_absolute_difference_as_percent_of_the_mean_size": 66.7, "mean_absolute_difference_in_changes_between_members_as_percent_of_their_mean_size": 9.1}, "RPBE against r²SCAN+rVV10": {"on_each_member's_sign": {"agree": 2, "disagree": 0}, "on_each_pair's_order": {"agree": 1, "disagree": 0}, "mean_difference": 0.84, "mean_absolute_difference_as_percent_of_the_mean_size": 200.0, "mean_absolute_difference_in_changes_between_members_as_percent_of_their_mean_size": 18.2}}}, {"quantity": "the adsorption energy, in eV", "methods_and_checks": ["Plane-wave PAW DFT on slabs in the DFT code, with no zero-point terms. A learned potential proposed the structures, r²SCAN+rVV10 converged them, and any other method is a single point on those. This sort of step hasn't been checked against measurements. Where 17 of our saddles' energies from the gas were set against experiments, mostly for small molecules on silicon and metals, r²SCAN+rVV10 was off by 0.38 eV on average (70% of their mean size), and too low in 16. On the same structures the error was 0.30 eV (55%) in rev-vdW-DF2, 0.28 eV (51%) in RPBE. RPBE has no dispersion term, so can put a state that dispersion binds, as it does a large adsorbed molecule, far too high. The methods' agreement is therefore also counted without it. A value “on a cluster” is a hybrid's on the slab, corrected to the named method on a cluster that is cut from it, and so isn't independent of that hybrid's."], "members": [{"member": "Ge, at a surface Ge atom", "note": "Its own record lists a doubt.", "r²SCAN+rVV10": -0.83, "CCSD(T) on a cluster": -0.81, "HSE06-D3(BJ)": -0.97, "rev-vdW-DF2": -0.73, "RPBE": 0.12, "ωB97M-V": -0.82}, {"member": "Si, at a surface Si atom", "r²SCAN+rVV10": -0.66, "CCSD(T) on a cluster": -0.66, "HSE06-D3(BJ)": -0.8, "rev-vdW-DF2": -0.6, "RPBE": 0.13, "ωB97M-V": -0.66}], "agreement": {"margin": 0.03, "all methods but CCSD(T) on a cluster and RPBE": {"on_each_member's_sign": {"agree": 2, "disagree": 0}, "on_each_pair's_order": {"agree": 1, "disagree": 0}}, "all methods": {"on_each_member's_sign": {"agree": 0, "disagree": 2}, "on_each_pair's_order": {"agree": 0, "disagree": 0, "too_close_to_tell": 1}}, "HSE06-D3(BJ) against r²SCAN+rVV10": {"on_each_member's_sign": {"agree": 2, "disagree": 0}, "on_each_pair's_order": {"agree": 1, "disagree": 0}, "mean_difference": -0.14, "mean_absolute_difference_as_percent_of_the_mean_size": 18.8, "mean_absolute_difference_in_changes_between_members_as_percent_of_their_mean_size": 0.0}, "rev-vdW-DF2 against r²SCAN+rVV10": {"on_each_member's_sign": {"agree": 2, "disagree": 0}, "on_each_pair's_order": {"agree": 1, "disagree": 0}, "mean_difference": 0.08, "mean_absolute_difference_as_percent_of_the_mean_size": 10.7, "mean_absolute_difference_in_changes_between_members_as_percent_of_their_mean_size": 23.5}, "ωB97M-V against r²SCAN+rVV10": {"on_each_member's_sign": {"agree": 2, "disagree": 0}, "on_each_pair's_order": {"agree": 1, "disagree": 0}, "mean_difference": 0.005, "mean_absolute_difference_as_percent_of_the_mean_size": 0.7, "mean_absolute_difference_in_changes_between_members_as_percent_of_their_mean_size": 5.9}, "CCSD(T) on a cluster against r²SCAN+rVV10": {"on_each_member's_sign": {"agree": 2, "disagree": 0}, "on_each_pair's_order": {"agree": 1, "disagree": 0}, "mean_difference": 0.01, "mean_absolute_difference_as_percent_of_the_mean_size": 1.3, "mean_absolute_difference_in_changes_between_members_as_percent_of_their_mean_size": 11.8}, "RPBE against r²SCAN+rVV10": {"on_each_member's_sign": {"agree": 0, "disagree": 2}, "on_each_pair's_order": {"agree": 0, "disagree": 0, "too_close_to_tell": 1}, "mean_difference": 0.87, "mean_absolute_difference_as_percent_of_the_mean_size": 116.8, "mean_absolute_difference_in_changes_between_members_as_percent_of_their_mean_size": 94.1}}}, {"quantity": "the reaction energy, in eV", "methods_and_checks": ["Plane-wave PAW DFT on slabs in the DFT code, with no zero-point terms. A learned potential proposed the structures, r²SCAN+rVV10 converged them, and any other method is a single point on those. This sort of step hasn't been checked against measurements. Where 17 of our saddles' energies from the gas were set against experiments, mostly for small molecules on silicon and metals, r²SCAN+rVV10 was off by 0.38 eV on average (70% of their mean size), and too low in 16. On the same structures the error was 0.30 eV (55%) in rev-vdW-DF2, 0.28 eV (51%) in RPBE. RPBE has no dispersion term, so can put a state that dispersion binds, as it does a large adsorbed molecule, far too high. The methods' agreement is therefore also counted without it. A value “on a cluster” is a hybrid's on the slab, corrected to the named method on a cluster that is cut from it, and so isn't independent of that hybrid's."], "members": [{"member": "Ge, at a surface Ge atom", "note": "Its own record lists a doubt.", "r²SCAN+rVV10": 0.02, "CCSD(T) on a cluster": -0.04, "HSE06-D3(BJ)": -0.19, "rev-vdW-DF2": -0.08, "RPBE": 0.24, "ωB97M-V": 0.0}, {"member": "Si, at a surface Si atom", "r²SCAN+rVV10": 0.21, "CCSD(T) on a cluster": 0.16, "HSE06-D3(BJ)": -0.01, "rev-vdW-DF2": 0.1, "RPBE": 0.42, "ωB97M-V": 0.18}], "agreement": {"margin": 0.03, "all methods but CCSD(T) on a cluster and RPBE": {"on_each_member's_sign": {"agree": 0, "disagree": 0, "too_close_to_tell": 2}, "on_each_pair's_order": {"agree": 1, "disagree": 0}}, "all methods": {"on_each_member's_sign": {"agree": 0, "disagree": 1, "too_close_to_tell": 1}, "on_each_pair's_order": {"agree": 1, "disagree": 0}}, "HSE06-D3(BJ) against r²SCAN+rVV10": {"on_each_member's_sign": {"agree": 0, "disagree": 0, "too_close_to_tell": 2}, "on_each_pair's_order": {"agree": 1, "disagree": 0}, "mean_difference": -0.215, "mean_absolute_difference_as_percent_of_the_mean_size": 187.0, "mean_absolute_difference_in_changes_between_members_as_percent_of_their_mean_size": 5.3}, "rev-vdW-DF2 against r²SCAN+rVV10": {"on_each_member's_sign": {"agree": 1, "disagree": 0, "too_close_to_tell": 1}, "on_each_pair's_order": {"agree": 1, "disagree": 0}, "mean_difference": -0.105, "mean_absolute_difference_as_percent_of_the_mean_size": 91.3, "mean_absolute_difference_in_changes_between_members_as_percent_of_their_mean_size": 5.3}, "ωB97M-V against r²SCAN+rVV10": {"on_each_member's_sign": {"agree": 1, "disagree": 0, "too_close_to_tell": 1}, "on_each_pair's_order": {"agree": 1, "disagree": 0}, "mean_difference": -0.025, "mean_absolute_difference_as_percent_of_the_mean_size": 21.7, "mean_absolute_difference_in_changes_between_members_as_percent_of_their_mean_size": 5.3}, "CCSD(T) on a cluster against r²SCAN+rVV10": {"on_each_member's_sign": {"agree": 1, "disagree": 0, "too_close_to_tell": 1}, "on_each_pair's_order": {"agree": 1, "disagree": 0}, "mean_difference": -0.055, "mean_absolute_difference_as_percent_of_the_mean_size": 47.8, "mean_absolute_difference_in_changes_between_members_as_percent_of_their_mean_size": 5.3}, "RPBE against r²SCAN+rVV10": {"on_each_member's_sign": {"agree": 1, "disagree": 0, "too_close_to_tell": 1}, "on_each_pair's_order": {"agree": 1, "disagree": 0}, "mean_difference": 0.215, "mean_absolute_difference_as_percent_of_the_mean_size": 187.0, "mean_absolute_difference_in_changes_between_members_as_percent_of_their_mean_size": 5.3}}}]}